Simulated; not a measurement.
{"formula": "Co8RhS8", "space_group": "Fm-3m", "property": "surface energy and work function", "of": {"face": "(1 1 1)", "terminations": ["Rh, with Co at 0.69 Å beneath it as cut", "Co, with 4 S at 0.70 Å beneath it as cut"]}, "method": {"name": "r²SCAN on a slab", "program": "dft", "known_error": "In our r²SCAN tests on four faces of Fe and Ni, work functions were 0.25 to 1.0 eV too low, and Fe's mean surface energy matched measurement; other magnets' are untested."}, "notes": ["The surface stress is rough: in our test on one face of a metal, it went from 0.8 to 1.9 N/m with the mesh and the thickness.", "The moments are sizes, for each element's outermost atoms, however deep those lie. Each is within a sphere whose radius is about 0.4 of its atom's shortest bond, so a change in that bond at the face changes the value by that alone.", "The cut breaks 7.2 Rh–S (2.40 Å) and 4.8 Co–S (2.11 Å) bonds per nm², for the two new faces together.", "The slab's two sides differ, so its energy and stress are their means, and any pair of numbers is in the order of the terminations.", "The slab is bare and stoichiometric. A learned potential (PET-OMat) chose its cut and starting positions, from which r²SCAN relaxed it, with its middle held. A reconstruction may have been missed, and no other thickness was tried.", "The remaining notes are on the crystal's structure and ground state.", "r²SCAN puts the magnetic metals Cr, Fe and Co too low in energy beside many of their compounds, so this crystal's energy above the hull may be too high."], "caution": "Some of these results are doubtful; see the notes after them.", "values": {"mean_surface_energy_J_per_m2": 1.16, "work_function_eV": [3.96, 4.51], "mean_tensile_surface_stress_averaged_over_directions_N_per_m": -1.2, "outer_atoms_move_out_from_slab_middle_A": [{"Rh": -0.33}, {"Co": -0.08}], "moment_within_spheres_of_topmost_atoms_μB": [{"Co": 0.48}, {"Co": 1.48}], "their_moment_within_spheres_in_the_crystal_μB": [{"Co": 0.43}, {"Co": 0.43}]}, "structure": {"cell": {"a": 9.83}, "sites": [["Co", "32f", 0.3739, 0.3739, 0.3739], ["Rh", "4a", 0, 0, 0], ["S", "8c", 0.25, 0.25, 0.25], ["S", "24e", 0.2438, 0, 0]], "relaxed_in": "r²SCAN", "starting_structure": "a calculated one from the Materials Project", "slab": {"atoms": 34, "thickness_A": 11.4, "surface_cell": {"a": 6.95, "b": 6.95, "gamma": 60.0}}}, "ground_state": {"method": "r²SCAN", "program": "dft", "energy_above_hull_meV_per_atom": 12, "magnetic_order": "antiferromagnetic", "kind_of_order_is_decided_in_this_method": false}, "notes_on_the_results": {"notes": ["Those differ slightly, which adds to the error of any difference between the runs, and can by itself fail a check.", "The slab was started in the crystal's magnetic order, and no other was tried, but the spins of some Co atoms near a face turned over.", "Another cut of this face, which the learned potential puts about as low or lower, wasn't calculated to the end or failed a check.", "The remaining notes are on the crystal's structure and ground state.", "The magnetic order is undecided, since the lowest states are too close to rank with confidence. DFT often gives a metal weak moments that the real one lacks, so this one's may not be real."]}, "run_times": {"this_property": ["The learned potential PET-OMat, first guess at the structure, which DFT may not use (17 atoms): 11 s on 4 vCPUs (Intel Xeon).", "The learned potential PET-OMat, screening and relaxations of candidate slabs, 4 runs: from 50 s (at most 96 atoms, 1 face) to 2.5 min (at most 96 atoms, 6 faces) on 16 vCPUs, summing to 7.2 min.", "r²SCAN relaxation in a fixed cell, 3 runs (spin-polarised, cell with vacuum): from 3.1 min (51 atoms, 24 k-points, 6 steps) to 16 min (51 atoms, 36 k-points, 9 steps) on 16 vCPUs (AMD EPYC), summing to 29 min.", "r²SCAN single point, 8 runs (spin-polarised): from 1.8 min (17 atoms, 896 k-points) to 11 min (68 atoms, 40 k-points, cell with vacuum) on 16 vCPUs, summing to 41 min.", "r²SCAN relaxation in a fixed cell, with its SCF unconverged (34 atoms, 36 k-points, spin-polarised, cell with vacuum): 15 min on 16 vCPUs (AMD EPYC).", "r²SCAN relaxation in a fixed cell (34 atoms, 36 k-points, spin-polarised, cell with vacuum, 5 steps): 33 min on 32 vCPUs (AMD EPYC).", "Together these used 42 vCPU-hours.", "These runs were for 4 cuts of its faces together."]}}